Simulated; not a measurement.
{"formula": "CaCu4Al6", "space_group": "P-6m2", "property": "plasma frequency and Fermi velocity", "method": {"name": "r²SCAN", "program": "The DFT code and BoltzTraP2 26.3.1", "known_error": "In our tests on 28 metals, its plasma frequencies missed the measured ones by 13% in the median and were mostly too high, most of all in the magnets Fe and FeSn, at 1.7 and 2.6 times the measured."}, "notes": ["BoltzTraP2 interpolated the bands from 252 irreducible k-points. The sums over the Fermi surface are at 300 K, without spin–orbit coupling. The plasma frequency is Drude's, unscreened. All electrons are taken to have one mean free path λ, which isn't calculated. Correlations that make electrons heavier are left out."], "values": {"plasma_frequency_eV": 4.72, "rms_fermi_velocity_1e5_m_per_s": 7.07, "resistivity_times_mean_free_path_1e-16_ohm_m2": 18.3, "lowest_plasma_frequency_eV": 4.06, "highest_plasma_frequency_eV": 5.81, "resistivity_times_mean_free_path_along_best_axis_1e-16_ohm_m2": 12.4, "resistivity_times_mean_free_path_along_worst_axis_1e-16_ohm_m2": 23.9}, "structure": {"cell": {"a": 7.019, "c": 4.003}, "sites": [["Ca", "1a", 0, 0, 0], ["Cu", "1c", "1/3", "2/3", 0], ["Cu", "3k", 0.7904, 0.2096, 0.5], ["Al", "3j", 0.534, 0.466, 0], ["Al", "3k", 0.2016, 0.7984, 0.5]], "relaxed_in": "r²SCAN", "starting_structure": "a calculated one from the Alexandria database"}, "ground_state": {"method": "r²SCAN", "program": "dft", "energy_above_hull_meV_per_atom": 21, "magnetic_order": "none"}, "notes_on_the_results": {"notes": ["The plasma frequency is 4.06 eV in the ab plane and 5.81 along c, with a root mean square of 4.72. On their own k-mesh, these sums have 0.26 states per eV and atom at the Fermi level.", "The resistivity times λ is 23.9 × 10⁻¹⁶ Ω m² in the ab plane and 12.4 along c, with a harmonic mean of 18.3."]}, "run_times": {"this_property": ["r²SCAN single point with band energies (11 atoms, 360 k-points, bands at 56 k-points): 27 s on 4 vCPUs (AMD EPYC).", "r²SCAN single point with band energies, 4 runs (11 atoms, 360 k-points): from 12 s (bands at 252 k-points) to 19 s (bands at 320 k-points) on 16 vCPUs (AMD EPYC), summing to 65 s.", "BoltzTraP2, band interpolation and Boltzmann transport, 3 runs (11 atoms, 6 bands): from 12 s (56 irreducible k-points) to 13 s (126 irreducible k-points) on 4 vCPUs (AMD EPYC), summing to 37 s.", "Together these used 22 vCPU-minutes."]}}